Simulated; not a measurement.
{"formula": "Li2DyIO6", "space_group": "R-3", "property": "effective masses", "method": {"name": "r²SCAN without spin–orbit coupling or phonons, as the bare bands' conductivity masses, averaged over each edge's carriers at 300 K", "program": "Our DFT code and BoltzTraP2 26.3.1"}, "notes": ["A carrier's mass is the harmonic mean over directions.", "The distance to the next band is the least at one k-point, among the states within 0.1 eV of the edge.", "Real 4f levels, which are left out, can lie within the gap, and then take the place of a band edge.", "Coordinates of k are in the reciprocal axes of the conventional cell.", "The remaining notes are on the crystal's structure and ground state.", "Dy is calculated as trivalent, with its 4f electrons held in the core, so their moment and levels are left out. Its PAW file is pslibrary's, regenerated with an added f projector that was set by agreement with VASP.", "The gap in r²SCAN is usually too narrow, but the 4f levels that are left out, above all Pr's and Tb's, can really lie inside a wide gap, and make the real one narrower still.", "The ground state's values with spin–orbit coupling are our DFT code's without it, plus the changes that VASP finds in r²SCAN, since our DFT code can't add it with our PAW files that hold 4f electrons in the core."], "caution": "Some of these results are doubtful; see the notes after them.", "values": {"electron_mass_mₑ": 0.98, "electron_masses_by_direction_mₑ": {"in the ab plane": 1.2, "along c": 0.72}, "electron_density_of_states_mass_mₑ": 2.1, "effective_density_of_conduction_states_at_300_K_per_cm3": 7.8e+19, "conduction_bottom_at": "zone-boundary point k = (0, 0.5, 1)", "distance_to_the_next_conduction_band_eV": 3.37, "hole_mass_mₑ": 4.7, "hole_masses_by_direction_mₑ": {"in the ab plane": 6.1, "along c": 3.3}, "hole_density_of_states_mass_mₑ": 13, "effective_density_of_valence_states_at_300_K_per_cm3": 1.2e+21, "valence_top_at": "zone-boundary point k = (0.5, 0, 0.5)", "distance_to_the_next_valence_band_eV": 0.0}, "structure": {"cell": {"a": 5.138, "c": 15.142}, "sites": [["Li", "6c", 0, 0, 0.1995], ["Dy", "3a", 0, 0, 0], ["I", "3b", 0, 0, 0.5], ["O", "18f", 0.0225, 0.3769, 0.2369]], "relaxed_in": "r²SCAN", "starting_structure": "a calculated one from the Alexandria database"}, "ground_state": {"method": "r²SCAN", "program": "our DFT code", "energy_above_hull_meV_per_atom": 0, "magnetic_order_without_4f_moments": "none"}, "notes_on_the_results": {"on_the_method": {"known_error": "We have no test on bands as narrow as its holes', whose masses depend strongly on the functional, and whose real carriers often hop as small polarons."}}, "run_times": {"this_property": ["Our DFT code, r²SCAN single point with band energies (10 atoms, 98 k-points, bands at 78 k-points): 14 s on 4 vCPUs (Intel Xeon).", "Our DFT code, r²SCAN single point with band energies, 4 runs (10 atoms, 98 k-points): from 4 s (bands at 301 k-points) to 17 s (bands at 320 k-points) on 16 vCPUs, summing to 40 s.", "BoltzTraP2, band interpolation and Boltzmann transport (10 atoms, 5 bands, 599 irreducible k-points): 11 s on 4 vCPUs (AMD EPYC).", "Together these used 12 vCPU-minutes."]}}